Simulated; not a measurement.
{"step": "MoO2I2* + H* → MoO2I* + HI*", "face": "Mo(110)", "about": "Part of a network of reactions for the thermal atomic layer deposition of Mo on itself. The slab was cut from the crystal at rev-vdW-DF2's lattice (a = 3.149 Å), and is 6.7 Å thick, with its lowest 50% of atoms held. In rev-vdW-DF2's tests of this slab with Cl, CO and an adatom, a finer k-mesh than the energies' moved an energy of adsorption by up to 0.03 eV (1.5%), a wider cell (where the site was the same) by 0.02 eV (0.8%), and more held layers by 0.02 eV (0.9%), where the percentages are of those energies' mean size. ", "method": "Plane-wave PAW DFT in our DFT code. rev-vdW-DF2 made the structures and vibrations, from starts that learned potentials proposed, and r²SCAN+rVV10, optB88-vdW and RPBE are single points on those structures. optB88-vdW is close kin to rev-vdW-DF2, so their agreement shows little, and RPBE has no dispersion, so it binds large fragments too weakly. A star marks what is adsorbed. Each fragment is alone in its cell on a clean face, where a film that grows is crowded and rough. Energies are electronic, with no zero-point energy unless they say so. The slab is Mo64, with its lowest 32 atoms held, in a cell of 1.12 nm² by 22.5 Å, with a dipole correction. Its k-mesh is 2×2 shifted for structures and 3×3 for energies, which are extrapolated from a Gaussian smearing of 0.2 eV. Each energy had a search for lower electronic states. rev-vdW-DF2's also tested for a magnet, and the other methods have spin only where it found one. Wavenumbers are with the slab held still, so by the reduced mass the stretch of a bond to one of its atoms is too low, by up to about half where that atom is much the lighter. Reactants and products are each at their lowest found, and apart, from runs that aren't among those timed here. For a metal complex that any cycle doses, a whole silane, H2, O2, O3 and N2O, that is only among the forms in which it lands from the gas. Atoms count as bonded within 1.22 times the sum of their covalent radii plus 0.1 Å, and hollows of different stacking aren't told apart.", "search": "The learned potential PET-MAD began 36 scans and 80 guesses with the bonds half made, and refined the lowest. DFT tried 1 of the lowest paths, and a lower one may exist. Moves between sites and conformers are taken to be faster than the step. One calculator jumped between all these structures, which is the likely cause of any warning on its trajectory's energy.", "known_errors": ["Against 15 barriers of small molecules on Ru, Rh, Ir and NiAl, derived from measurements (three are those of functionals that match molecular beams, one of them RPBE), the mean absolute error was 0.41 eV (46% of the mean size) in rev-vdW-DF2, 0.50 (55%) in r²SCAN+rVV10, 0.35 (39%) in optB88-vdW and 0.16 (18%) in RPBE. On average rev-vdW-DF2 put the 7 from the gas 0.56 eV (77%) too low, the 5 splittings on the surface 0.29 eV (31%) too low and the 3 recombinations 0.28 eV (22%) too high. In rev-vdW-DF2, 29 differences between them of over 0.2 eV (0.87 on average) were 58% off, and 86% had the right sign. So rev-vdW-DF2 missed our pass mark (0.2 eV and 25%, with differences under 50% off and 85% right in sign). RPBE met it. Trends between faces are barely tested. No measured case had a halogen, a precursor or a large ligand, or was on Mo or a silicide.", "In all 26 whole reactions that were checked against tabulated enthalpies (of metal halides, carbonyls and RuO₄), all four methods put the way from the gaseous precursor to the film too far uphill, by a mean 1.6 to 1.9 eV a molecule (47% to 57% of the mean size). Their spread doesn't show this error, and how it's shared among the steps is unknown.", "A random 162 steps were searched again on PET-MAD alone, about three times as hard and from another seed. In rev-vdW-DF2 its top was over 0.1 eV lower (about 14% of a typical barrier) in 24, and that much higher in 11. Only 10 of the lower ones were converged saddles that lead to the products, and those were at most 0.5 eV lower.", "As a test of the program alone, VASP made r²SCAN+rVV10 single points on the same structures for 1099 steps of smaller fragments without spin. Its barriers differed from our DFT code's by a mean 0.004 eV (0.6% of their mean size), and by at most 0.03."], "outcome": "On the lowest proposed path DFT found no saddle, and its products relaxed straight back to the reactants. The path may rise further, so the barrier is a lower bound for it. The top is no stationary point: DFT relaxed it with its reacting coordinates held where PET-MAD's path was highest, and with springs on any other bond within the adsorbate that was about to part.", "top_above_the_reactants_eV": {"rev-vdW-DF2": 2.26, "r²SCAN+rVV10": 2.4, "optB88-vdW": 2.26, "RPBE": 2.2, "range": "0.20 eV, 9% of their mean size (0.14 eV without RPBE)"}, "reaction_energy_eV": {"rev-vdW-DF2": 2.09, "r²SCAN+rVV10": 2.36, "optB88-vdW": 2.06, "RPBE": 1.98, "range": "0.38 eV, 18% of their mean size (0.30 eV without RPBE)", "signs": "agree"}, "rates": {"about": "By transition-state theory, at kT/h over the highest in free energy of the top and the two sides, with no tunnelling, diffusion or count of equivalent paths. Where two fragments meet, a constant is per site, and is to be multiplied by both coverages. The adsorbate's atoms vibrate harmonically on a rigid slab, with imaginary modes and those under 50 cm⁻¹ raised to that, which understates the entropy of what is loosely bound.", "forward": {"rev-vdW-DF2_zero_point_change_to_the_top_eV": -0.05, "rev-vdW-DF2_prefactor_over_the_top_at_300_°C_per_s": "2.1e+13", "log10_rate_constant_per_s": {"r²SCAN+rVV10": [-11.7, -7.3, -4.2], "RPBE": [-9.7, -5.6, -2.7], "range_without_RPBE": [1.4, 1.2, 1.1]}}, "backward": {"rev-vdW-DF2_zero_point_change_to_the_top_eV": -0.02, "rev-vdW-DF2_prefactor_over_the_top_at_300_°C_per_s": "5.6e+12", "log10_rate_constant_per_s": {"rev-vdW-DF2": [11.1, 11.4, 11.6], "r²SCAN+rVV10": [12.6, 12.6, 12.7], "optB88-vdW": [10.8, 11.1, 11.4], "RPBE": [10.6, 11.0, 11.3], "range": [2.0, 1.6, 1.4], "range_without_RPBE": [1.8, 1.5, 1.3]}}}, "in_rev-vdW-DF2": {"apart": {"MoO2I2*": "Mo to 4 Mo; I to 4 Mo (×2); O to 3 Mo (×2)", "H*": "H to 3 Mo", "MoO2I*": "Mo to 4 Mo; I to 3 Mo; O to 3 Mo (×2)", "HI*": "I to 2 Mo"}, "along_the_path": {"before": {"eV_against_the_top_on_the_structures_mesh": -2.26, "parting_Mo1–I3_Å": 2.86, "forming_I3–H6_Å": 3.69, "bonded": "Mo to 4 Mo; I to 4 Mo (×2); O to 3 Mo (×2); H to 3 Mo"}, "top": {"eV_against_the_top_on_the_structures_mesh": 0.0, "parting_Mo1–I3_Å": 4.67, "forming_I3–H6_Å": 1.74, "bonded": "Mo to 4 Mo; I to 3 Mo (×2); O to 2 Mo; O to 3 Mo; H to 3 Mo"}}, "at_the_top": {"bonds_to_the_slab_Å": {"Mo1–Mo(s)": [2.41, 2.6, 2.62, 3.11], "I2–Mo(s)": [2.9, 2.93, 3.04], "I3–Mo(s)": [2.95, 2.99, 3.03], "O4–Mo(s)": [2.07, 2.08], "O5–Mo(s)": [2.09, 2.13, 2.15], "H6–Mo(s)": [1.98, 2.07, 2.07]}, "own_bonds_Å": {"Mo1–I2": 2.9, "Mo1–O4": 2.01, "Mo1–O5": 2.19, "I3–H6": 1.74}, "bader_charge_e": -2.36, "bader_charges_e": {"Mo1": 0.71, "I2": -0.41, "I3": -0.18, "O4": -1.07, "O5": -1.1, "H6": -0.32}, "work_function_eV": {"clean": 4.84, "with_it": 4.26}, "d_band_centre_of_the_bonded_atoms_when_clean_eV": -0.21, "largest_move_of_a_slab_atom_Å": 0.29, "wavenumbers_cm-1": "465i 129i 57 65 77 98 113 138 148 213 297 330 347 348 403 425 530 1602", "structure_Å": "Mo1 0.00 0.00 1.88; I2 -2.83 0.13 2.49; I3 3.84 -2.57 2.55; O4 2.00 0.08 1.72; O5 0.08 2.13 1.38; H6 4.75 -3.13 1.17; Mo(s) -0.40 -1.45 0.00; Mo(s) -1.39 1.25 0.07; Mo(s) 2.30 -1.38 0.29; Mo(s) 1.45 1.19 0.05; Mo(s) -3.12 -1.42 0.05; Mo(s) -4.06 1.22 0.06; Mo(s) 3.25 -4.01 0.05; Mo(s) 5.05 -1.43 0.02; Mo(s) 0.49 3.73 0.09; Mo(s) 6.02 -4.04 -0.05"}}, "notes_on_the_results": {"doubts": ["MoO2I* is 0.47 eV higher in rev-vdW-DF2 in the lowest pose found with no bond past the usual limit."]}, "run_times": ["a search for a fragment's poses with the learned potential PET-MAD (69 atoms): 658 s on 16 vCPUs (AMD EPYC).", "a search for a step's saddles with the learned potential PET-MAD (70 atoms): 761 s on 16 vCPUs (AMD EPYC).", "rev-vdW-DF2 search for a saddle and its ends in our DFT code, with the learned potential PET-MAD choosing the steps (70 atoms): 748 s on 16 vCPUs (AMD EPYC).", "rev-vdW-DF2 relaxation of a slab in our DFT code (64 atoms): 29 s on 16 vCPUs (AMD EPYC).", "rev-vdW-DF2 single point on a slab in our DFT code, with a search for lower electronic states, 3 runs (64 to 70 atoms): 19 to 466 s each on 16 vCPUs (AMD EPYC).", "r²SCAN+rVV10 single point on a slab in our DFT code, with a search for lower electronic states, 2 runs (64 to 70 atoms): 123 to 194 s each on 16 vCPUs (AMD EPYC).", "optB88-vdW single point on a slab in our DFT code, with a search for lower electronic states, 2 runs (64 to 70 atoms): 37 to 64 s each on 16 vCPUs (AMD EPYC).", "RPBE single point on a slab in our DFT code, with a search for lower electronic states, 2 runs (64 to 70 atoms): 32 to 55 s each on 16 vCPUs (AMD EPYC).", "rev-vdW-DF2 force constants of an adsorbate by finite differences in our DFT code (70 atoms): 677 s on 16 vCPUs (AMD EPYC)."]}